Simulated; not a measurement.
{"formula": "Pd3Si", "space_group": "Pnma", "property": "Bader charges", "method": {"name": "r²SCAN, with Bader's analysis of the density", "program": "our DFT code", "known_error": "In our tests on over 100 crystals, our DFT code's and VASP's mean charges of an element differed by 0.01 e in the median, and by about 0.3 e at most, in perchlorates, where our DFT code's match a calculation with all the electrons."}, "notes": ["A Bader charge is not an oxidation state: in a salt it's usually smaller, and in an alloy it also counts how the atoms share the space.", "Our own script averages the atoms' charges, and gives any maximum of the density on a bond between two like atoms of a non-metal or metalloid to those atoms.", "Electrons between the atoms, as in an electride, count as an atom's unless the density has a maximum there."], "caution": "The crystal's structure or ground state is in some doubt; see the notes after the results.", "values": {"mean_charges_e": {"Pd": -0.35, "Si": 1.05}, "mean_basin_volumes_Å3": {"Pd": 16.2, "Si": 9.4}}, "structure": {"cell": {"a": 5.83, "b": 7.548, "c": 5.276}, "sites": [["Pd", "4c", 0.0056, 0.25, 0.0973], ["Pd", "8d", 0.1777, 0.0525, 0.6758], ["Si", "4c", 0.393, 0.25, 0.9692]], "relaxed_in": "r²SCAN", "starting_structure": "a calculated one from the Materials Project"}, "ground_state": {"method": "r²SCAN", "program": "our DFT code", "energy_above_hull_meV_per_atom": 0, "magnetic_order": "none"}, "notes_on_the_results": {"notes": ["The remaining notes are on the crystal's structure and ground state.", "Learned potentials relaxed some other structures of this formula and put them higher, and DFT didn't calculate them, so one may still be lower."]}, "run_times": {"this_property": ["Our DFT code, r²SCAN single point with Bader charges (16 atoms, 420 k-points): 19 s on 16 vCPUs (AMD EPYC)."]}}